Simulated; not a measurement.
{"formula": "Y5Cu4Au", "space_group": "P4/mmm", "property": "plasma frequency and Fermi velocity", "method": {"name": "r²SCAN", "program": "The DFT code and BoltzTraP2 26.3.1", "known_error": "In our tests on 28 metals, its plasma frequencies missed the measured ones by 13% in the median and were mostly too high, most of all in the magnets Fe and FeSn, at 1.7 and 2.6 times the measured."}, "notes": ["BoltzTraP2 interpolated the bands from 630 irreducible k-points. The sums over the Fermi surface are at 300 K, without spin–orbit coupling. The plasma frequency is Drude's, unscreened. All electrons are taken to have one mean free path λ, which isn't calculated. Correlations that make electrons heavier are left out."], "structure": {"cell": {"a": 3.493, "c": 17.43}, "sites": [["Y", "1a", 0, 0, 0], ["Y", "2g", 0, 0, 0.1975], ["Y", "2g", 0, 0, 0.3947], ["Cu", "2h", 0.5, 0.5, 0.0982], ["Cu", "2h", 0.5, 0.5, 0.2953], ["Au", "1d", 0.5, 0.5, 0.5]], "relaxed_in": "r²SCAN", "starting_structure": "a calculated one from the Alexandria database"}, "values": {"plasma_frequency_eV": 4.91, "rms_fermi_velocity_1e5_m_per_s": 6.1, "resistivity_times_mean_free_path_1e-16_ohm_m2": 12.7, "lowest_plasma_frequency_eV": 4.41, "highest_plasma_frequency_eV": 5.14, "resistivity_times_mean_free_path_along_best_axis_1e-16_ohm_m2": 11.3, "resistivity_times_mean_free_path_along_worst_axis_1e-16_ohm_m2": 17.2}, "ground_state": {"method": "r²SCAN", "program": "dft", "energy_above_hull_meV_per_atom": 27, "magnetic_order": "none"}, "notes_on_the_results": {"notes": ["The plasma frequency is 5.14 eV in the ab plane and 4.41 along c, with a root mean square of 4.91. On their own k-mesh, these sums have 0.53 states per eV and atom at the Fermi level.", "The resistivity times λ is 11.3 × 10⁻¹⁶ Ω m² in the ab plane and 17.2 along c, with a harmonic mean of 12.7."]}, "run_times": {"this_property": ["r²SCAN single point with band energies (10 atoms, 256 k-points, bands at 56 k-points): 21 s on 4 vCPUs (AMD EPYC).", "r²SCAN single point with band energies, 6 runs (10 atoms, 256 k-points): from 11 s (bands at 112 k-points) to 24 s (bands at 320 k-points) on 16 vCPUs (AMD EPYC), summing to 1.9 min.", "BoltzTraP2, band interpolation and Boltzmann transport, 4 runs (10 atoms, 9 bands): from 7 s (56 irreducible k-points) to 9 s (630 irreducible k-points) on 4 vCPUs (Intel Xeon), summing to 32 s.", "Together these used 34 vCPU-minutes."]}}